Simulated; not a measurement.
{"formula": "In3GaP4", "space_group": "P-43m", "property": "vacancy", "of": {"defect": "P vacancy", "charge": 0}, "method": {"name": "r²SCAN supercell, relaxed in a fixed cell", "program": "dft", "known_error": "In 25 pure metals the vacancy's energy was 0.3 eV from the measured one on average and up to 1.1 eV off, and five vacancies other than O's in compounds with a gap were 0.2 to 1.1 eV too low; no alloy or metallic compound was checked, and of magnetic compounds only two oxides, whose O vacancies were 0.3 and 0.9 eV too high."}, "notes": ["It is in a supercell of 64 atoms that repeats every 11.6 Å.", "In the compound the chemical potential of P is at most its element's, and wherever it is lower, the vacancy costs less by as much.", "Only the neutral defect was calculated, though in a crystal with a gap a charged one may cost less.", "The remaining notes are on the crystal's structure and ground state.", "The gap in r²SCAN is typically 20 to 30% too narrow, by our tests."], "structure": {"cell": {"a": 5.792}, "sites": [["In", "3c", 0, 0.5, 0.5], ["Ga", "1a", 0, 0, 0], ["P", "4e", 0.2388, 0.2388, 0.2388]], "relaxed_in": "r²SCAN", "starting_structure": "a calculated one from the Alexandria database"}, "values": {"formation_energy_with_its_atom_put_in_its_element_eV": 3.05, "the_same_with_no_atom_moved_eV": 3.48, "element_as": "black P (space group Cmce; measured enthalpies usually start from red P or else from white P, which lies higher)", "change_of_net_moment_muB": 1.0}, "ground_state": {"method": "r²SCAN", "program": "dft", "energy_above_hull_meV_per_atom": 19, "magnetic_order": "none"}, "notes_on_the_results": {"notes": ["Relaxing moves the nearest atoms: 1 Ga by 0.46 Å outwards; 3 In by 0.37 Å inwards on average. The distances that shorten by 0.4 Å or more, to under 3.6 Å, are 3 In–In from 4.10 to 3.39 Å.", "The crystal's gap in r²SCAN is 1.22 eV, and the vacancy leaves 1.0 electrons in levels about 0.2 eV under the conduction band. In so small a cell, the vacancy's energy can lie 0.5 eV from a lone one's.", "The final run's finer k-points raised the vacancy's energy by 0.13 eV, which is included. A learned potential (PET-OMat) gave DFT its first guess, and found no other low minimum by pushing the atoms around this vacancy. From the undistorted crystal, DFT reached the same energy."]}, "run_times": {"this_property": ["The learned potential PET-OMat, relaxations of a supercell with a vacancy (63 atoms, 1 defect position): 45 s on 16 vCPUs (AMD EPYC).", "r²SCAN relaxation in a fixed cell, 5 runs (4 k-points): from 14 s (64 atoms, 4 steps) to 21 s (63 atoms, 8 steps) on 16 vCPUs (AMD EPYC), summing to 91 s.", "r²SCAN single point, 6 runs (63 atoms, spin-polarised): from 17 s (4 k-points) to 60 s (3×3×3 k-mesh) on 16 vCPUs (AMD EPYC), summing to 2.5 min.", "r²SCAN single point, 2 runs (8 atoms): 5 s (32 k-points) and 9 s (6×6×6 k-mesh) on 4 vCPUs (AMD EPYC).", "Together these used 77 vCPU-minutes.", "Its runs, timed or not, include those on the perfect crystal, but not any shared ones behind its element's energy."]}}